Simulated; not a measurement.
{"formula": "Sr3MgPdO6", "space_group": "R-3c", "property": "relaxed structure and formation energy", "method": {"name": "r²SCAN", "program": "dft", "known_error": "On oxides and halides in our tests, it missed measured formation enthalpies by 0.07 eV per atom and volumes by 1% on average. Its competing phases and elements may have used any of our builds. Put on one zero, their energies agreed within 0.13 meV per atom in nine of ten, but about one magnetic run in fifty ended in another state."}, "notes": ["A learned potential took the relaxation's first steps, and DFT finished it. No distortion of lower symmetry was looked for, except any that an order of spins or orbitals brings, so the crystal may be unstable against one.", "The hull is built from a list of measured and predicted phases of these elements, in the same method. Most of those were relaxed by a learned potential and then loosely by DFT, which in a few left the potential's cell as it was.", "In our tests the cohesive energies of 22 transition metals missed by 0.4 eV per atom on average, and a compound carries its elements' errors in proportion.", "Our list of phases has no other structure of this formula, so none was compared.", "In our tests on compounds of Rh, Ir, Pd, Pt or Au with oxygen or a halogen, the gap in r²SCAN was typically 30 to 50% narrower than HSE06's, which may itself be too wide."], "structure": {"cell": {"a": 9.635, "c": 11.014}, "sites": [["Sr", "18e", 0.3667, 0, 0.25], ["Mg", "6a", 0, 0, 0.25], ["Pd", "6b", 0, 0, 0], ["O", "36f", 0.0218, 0.1726, 0.3851]], "relaxed_in": "r²SCAN", "before_relaxation": {"source": "a guess, made by putting other elements into another crystal's structure, and relaxing or resizing it with learned potentials", "space_group": "R-3c", "cell": {"a": 9.639, "c": 10.989}, "sites": [["Sr", "18e", 0.3659, 0, 0.25], ["Mg", "6a", 0, 0, 0.25], ["Pd", "6b", 0, 0, 0], ["O", "36f", 0.0219, 0.1726, 0.3853]]}}, "values": {"formation_energy_eV_per_atom": -2.452, "energy_above_hull_meV_per_atom": 0, "cohesive_energy_eV_per_atom": 5.02, "band_gap_eV": 2.64, "gap_is_direct": true, "least_direct_gap_eV": 2.64, "density_g_per_cm3": 5.51, "volume_Å3_per_atom": 13.42, "magnetic_order": "none", "dimensions_of_bonding": 3, "is_polar": false, "nearest_neighbours_Å": {"Pd–O": 2.02, "Mg–O": 2.16, "Sr–O": 2.48}, "neighbours": {"Sr": "8 O at 2.48 to 2.72 Å", "Mg": "6 O at 2.16 Å [MgO₆ trigonal prism]", "Pd": "6 O at 2.02 Å [PdO₆ octahedron, angles 85 to 95°]", "O": "1 Pd at 2.02 Å, 1 Mg at 2.16 Å and 4 Sr at 2.48 to 2.72 Å"}, "shortest_distances_of_other_pairs_Å": {"Mg–Pd": 2.75, "Sr–Pd": 3.2, "Sr–Mg": 3.53, "Sr–Sr": 3.57}, "lowest_mixture_of_other_formulas": [{"formula": "Sr4PdO6", "space_group": "R-3c", "share_of_atoms": 0.556, "formation_energy_eV_per_atom": -2.442, "structure_is_from": "the Materials Project"}, {"formula": "Sr7Pd4O15", "space_group": "Pc", "share_of_atoms": 0.263, "formation_energy_eV_per_atom": -1.985, "structure_is_by_analogy": true}, {"formula": "MgO", "space_group": "Fm-3m", "share_of_atoms": 0.182, "formation_energy_eV_per_atom": -2.973, "structure_is_from": "the Materials Project"}], "energy_above_that_mixture_meV_per_atom": -34}, "notes_on_the_results": {"notes": ["Through its 8 O, Sr shares faces with 4 Sr and 2 Pd, edges with 4 Sr and 3 Mg, and corners with 4 Sr, 2 Mg and 2 Pd. Through its 6 O, Mg shares faces with 2 Pd, edges with 9 Sr, and corners with 6 Sr. Through its 6 O, Pd shares faces with 6 Sr and 2 Mg, and corners with 6 Sr.", "The formation energy is relative to fcc Sr (ferromagnetic in r²SCAN, unlike the real metal; the moments lower that metal by about 8 meV per Sr atom), hcp Mg, fcc Pd (ferromagnetic in r²SCAN, unlike the real metal; the moments lower that metal by about 10 meV per Pd atom) and O₂ molecules.", "The relaxed crystal is itself among the listed phases, one built by analogy with a form of Sr₃MgPtO₆.", "No moments survive from a start with parallel spins.", "The band gap is direct, at Γ. The valence bands are as high at the zone-boundary point k = (0.5, 0.5, 0), to within 0.01 eV. Here k is in the reciprocal axes of the conventional cell."]}, "run_times": {"relaxation_and_ground_state": ["The learned potential PET-MAD, first guess at the structure, which DFT may not use (22 atoms): 10 s on 4 vCPUs (Intel Xeon).", "r²SCAN single point, 2 runs (22 atoms): 18 s (54 k-points, spin-polarised) and 26 s (128 k-points) on 4 vCPUs (AMD EPYC).", "r²SCAN relaxation (22 atoms, 54 k-points, 5 steps): 11 s on 16 vCPUs (AMD EPYC).", "r²SCAN single point with band energies, 2 runs (22 atoms, 32 k-points): 9 s (bands at 42 k-points) and 14 s (bands at 32 k-points) on 16 vCPUs.", "r²SCAN single point with band energies (22 atoms, 32 k-points, bands at 19 k-points): 16 s on 4 vCPUs (AMD EPYC).", "Together these used 14 vCPU-minutes."]}}